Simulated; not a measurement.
{"formula": "Au4In2Bi", "space_group": "C2/c", "property": "orbital make-up of the electronic states", "method": {"name": "r²SCAN, with Löwdin's projections of the states", "program": "our DFT code", "known_error": "In our tests on 61 crystals, our DFT code and VASP agreed within 0.05 eV on a centre and 1 point on a share nine times in ten, but another choice of orbitals often changes a share by 10 to 60% of itself, and typically moves a centre by 0.1 eV, or by 0.3 for an early metal's d and 0.7 for a metal's p."}, "notes": ["Our DFT code projects the states on free atoms' orbitals, made orthogonal by Löwdin's method, and our own script averages over energy, so counts and shares are approximate.", "A shell's centre is the mean energy of the middle 80% of its filled states, over all its element's atoms, and its marks are the means around their 10% and 90% points. Its count includes its share of the bonds, so a formally empty shell has one too.", "Energies are from the Fermi level, and states are counted down to −12 eV, or −17 for In 5s, In 5p, Bi 6s and Bi 6p. A shell may have gaps between its marks, so its centre is a mean and needn't be a level. Weight in a distant band can pull a mark far out, and the centre too.", "Densities of states are of both spins, and are converged to about 5%, except beside narrow peaks and in dips. Those at the Fermi level are averaged over about 0.1 eV, so beside a steep edge they take in its tail.", "The rest of the states lies in shells that aren't named, such as most elements' outer s, or in no orbital, as between the atoms. Most metals' empty p shells aren't projected on, so their neighbours' counts and shares take in part of that weight.", "These states are calculated without spin–orbit coupling, which would split Au 5d, Bi 6p and In 5p."], "caution": "The crystal's structure or ground state is in some doubt; see the notes after the results.", "structure": {"cell": {"a": 17.49, "b": 5.273, "c": 6.99, "beta": 105.92}, "sites": [["Au", "8f", 0.0759, 0.2594, 0.1896], ["Au", "8f", 0.1803, 0.3934, 0.9342], ["In", "8f", 0.174, 0.1154, 0.5852], ["Bi", "4e", 0, 0.769, 0.25]], "relaxed_in": "r²SCAN", "starting_structure": "a calculated one from the Alexandria database"}, "values": {"filled_shells": {"Au 5d": {"electrons_per_atom": 9.7, "centre_eV": -4.66, "lower_mark_eV": -6.0, "upper_mark_eV": -3.2}, "In 5s": {"electrons_per_atom": 1.4, "centre_eV": -5.29, "lower_mark_eV": -8.3, "upper_mark_eV": -1.0}, "In 5p": {"electrons_per_atom": 2.0, "centre_eV": -3.86, "lower_mark_eV": -7.8, "upper_mark_eV": -0.6}, "Bi 6s": {"electrons_per_atom": 1.9, "centre_eV": -10.93, "lower_mark_eV": -12.1, "upper_mark_eV": -3.8}, "Bi 6p": {"electrons_per_atom": 3.2, "centre_eV": -3.33, "lower_mark_eV": -6.6, "upper_mark_eV": -0.4}}, "states_at_the_fermi_level_per_eV_per_atom": 0.35, "mean_states_per_eV_per_atom_in_ranges_from_the_fermi_level": {"−1.5 to 0 eV": 0.36, "−0.3 to 0 eV": 0.37, "0 to 0.3 eV": 0.37, "0 to 1.5 eV": 0.36}, "shares_at_the_fermi_level_percent": {"Bi 6p": 29, "In 5p": 28, "Au 5d": 14, "In 5s": 9, "Bi 6s": 1, "the rest": 19}, "states_at_the_fermi_level_per_eV_per_atom_of_its_element": {"Au 5d": 0.086, "In 5s": 0.12, "In 5p": 0.34, "Bi 6s": 0.025, "Bi 6p": 0.72}}, "ground_state": {"method": "r²SCAN", "program": "our DFT code", "energy_above_hull_meV_per_atom": 60, "magnetic_order": "none"}, "notes_on_the_results": {"notes": ["Within 1.5 eV of the Fermi level the density of states, per eV and atom and averaged over about 0.1 eV, is highest (0.40) at −0.45 eV. Within 1.5 eV of the Fermi level it is lowest (0.32) at +0.80 eV.", "The remaining notes are on the crystal's structure and ground state.", "The crystal's relaxation moved far from the starting structure."]}, "run_times": {"this_property": ["Our DFT code, r²SCAN single point with density of states (14 atoms, 294 k-points, 1,690-point k-mesh for the density of states): 3.7 min on 16 vCPUs (Intel Xeon)."]}}